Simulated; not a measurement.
{"material": "amorphous Si₀.₆Hf₀.₄O₂ on 4H-SiC", "family": "amorphous insulators on GaN and silicon carbide", "design": {"channel": "4H-SiC", "host": "Si", "guest": "Hf", "share": 0.4, "nitrogen": 0}, "what": "one periodic stack of amorphous Si₀.₆Hf₀.₄O₂ and 4H-SiC(0001), with two interfaces", "formula": "Hf14C120H24O82Si141", "method": "Quenched from the melt with the learned potential PET-MAD, and partly relaxed in r²SCAN with the channel's inner planes held. The barriers use this stack's line-up, HSE06 edges for the channel, and dielectric-dependent PBE0 edges for the vibrating glass. The channel is two mirrored halves, whose backs are capped with hydrogen and face each other across a gap.", "check_against_measurements": {"summary": "Barriers for holes were compared with 18 photoemission values from three groups, mostly of simple oxides on GaN. A change of insulator within one group's values was 0.63 eV off, against 1.03 eV for predicting no change, but among the metal oxides alone it was hardly better than predicting no change. Barriers for electrons failed the same check (1.6 eV off, no better than no change), and oxynitrides, the interface's own dipole and the other properties are unchecked.", "properties": {"barrier for holes": {"bar": "missed, with an error in a change of 0.63 eV, where 0.5 was allowed and predicting no change gives 1.03", "least_change_taken_as_resolved": "0.65 eV"}}, "failed": {"barrier for electrons": "an error in a change of 1.63 eV, against a bar of 0.50 and 1.60 for predicting no change"}}, "known_limit": "Against 12 measured cases on GaN and SiC, ten of this method's conduction edges were within about 0.8 eV, as often high as low. MgO's was about 3 eV too low, and that of an oxide of Al and Ti 1.5 eV too high. So a change in the barrier for electrons between insulators was no better than predicting none.", "caveats": ["By our own rule, a cell is partly crystallised if its cations' strongest Bragg peak is over half a perfect crystal's. Glassy ones have 0.15 to 0.4 of it, and some lie between.", "The hybrid's gaps of these glasses can miss those of real films by about 2 eV either way. Silica's is 9.9 eV against a measured 8.9 (Afanas'ev and Stesmans, 2000), and MgO's barriers on GaN are 2.3 eV for holes and 0.1 for electrons, against a measured 1.2 and 2.8 (Supardan and colleagues, 2019)."], "against_photoemission": "This very pair wasn't compared. In the check's SiO₂ on 4H-SiC, the insulator's conduction edge over the channel's valence edge is 0.13 eV above one group's measured value, and the barrier for holes is 0.88 eV above one group's measured value. This design may miss by another amount.", "quench_ps": 13.8, "partly_crystallised": false, "strongest_bragg_peak_of_the_cations": 0.228, "barriers_ev": {"electrons": 3.514, "holes": 1.33}, "r2scan_gap_at_one_k_point_ev": 0.839, "largest_force_left_ev_angstrom": 0.148, "structure_from_learned_potential": {"lattice_angstrom": [[9.228, 5.328, 0.0], [-9.228, 5.328, 0.0], [0.0, 0.0, 46.314]], "sites_fractional": [["Si", 0.9942, 0.5018, 0.5934], ["Si", 0.1691, 0.8354, 0.5922], ["Si", 0.0006, 0.0056, 0.5896], ["Si", 0.1631, 0.3303, 0.5922], ["Si", 0.3281, 0.6702, 0.5916], ["Si", 0.3276, 0.1672, 0.5912], ["Si", 0.4981, 0.5035, 0.5846], ["Si", 0.6673, 0.8417, 0.591], ["Si", 0.5005, 0.0079, 0.591], ["Si", 0.6658, 0.3363, 0.59], ["Si", 0.8286, 0.6731, 0.5938], ["Si", 0.8259, 0.17, 0.5928], ["C", 0.1615, 0.6663, 0.578], ["C", 0.3321, 0.0034, 0.5781], ["C", 0.1667, 0.1706, 0.5761], ["C", 0.3295, 0.5018, 0.5793], ["C", 0.4973, 0.8369, 0.5789], ["C", 0.4968, 0.3352, 0.5783], ["C", 0.6644, 0.6712, 0.5779], ["C", 0.8328, 0.0065, 0.5778], ["C", 0.6653, 0.1705, 0.5763], ["C", 0.831, 0.5067, 0.5791], ["C", 0.999, 0.8345, 0.5794], ["C", 0.9976, 0.3355, 0.58], ["Si", 0.1652, 0.6665, 0.5374], ["Si", 0.3328, 0.0003, 0.5373], ["Si", 0.1664, 0.167, 0.5364], ["Si", 0.332, 0.5001, 0.5369], ["Si", 0.4995, 0.8345, 0.5375], ["Si", 0.4993, 0.3329, 0.5365], ["Si", 0.667, 0.6677, 0.5366], ["Si", 0.8333, 0.002, 0.5372], ["Si", 0.6669, 0.167, 0.5366], ["Si", 0.8339, 0.5019, 0.5378], ["Si", 0.0, 0.8328, 0.5378], ["Si", 0.9991, 0.3332, 0.5381], ["C", 0.1667, 0.5, 0.5239], ["C", 0.3333, 0.8333, 0.5239], ["C", 0.1667, 1.0, 0.5239], ["C", 0.3333, 0.3333, 0.5239], ["C", 0.5, 0.6667, 0.5239], ["C", 0.5, 0.1667, 0.5239], ["C", 0.6667, 0.5, 0.5239], ["C", 0.8333, 0.8333, 0.5239], ["C", 0.6667, 1.0, 0.5239], ["C", 0.8333, 0.3333, 0.5239], ["C", 0.0, 0.6667, 0.5239], ["C", 0.0, 0.1667, 0.5239], ["Si", 0.1667, 0.5, 0.483], ["Si", 0.3333, 0.8333, 0.483], ["Si", 0.1667, 1.0, 0.483], ["Si", 0.3333, 0.3333, 0.483], ["Si", 0.5, 0.6667, 0.483], ["Si", 0.5, 0.1667, 0.483], ["Si", 0.6667, 0.5, 0.483], ["Si", 0.8333, 0.8333, 0.483], ["Si", 0.6667, 1.0, 0.483], ["Si", 0.8333, 0.3333, 0.483], ["Si", 0.0, 0.6667, 0.483], ["Si", 0.0, 0.1667, 0.483], ["C", 0.1667, 0.6667, 0.4694], ["C", 0.3333, 0.0, 0.4694], ["C", 0.1667, 0.1667, 0.4694], ["C", 0.3333, 0.5, 0.4694], ["C", 0.5, 0.8333, 0.4694], ["C", 0.5, 0.3333, 0.4694], ["C", 0.6667, 0.6667, 0.4694], ["C", 0.8333, 0.0, 0.4694], ["C", 0.6667, 0.1667, 0.4694], ["C", 0.8333, 0.5, 0.4694], ["C", 0.0, 0.8333, 0.4694], ["C", 0.0, 0.3333, 0.4694], ["Si", 0.1667, 0.6667, 0.4286], ["Si", 0.3333, 0.0, 0.4286], ["Si", 0.1667, 0.1667, 0.4286], ["Si", 0.3333, 0.5, 0.4286], ["Si", 0.5, 0.8333, 0.4286], ["Si", 0.5, 0.3333, 0.4286], ["Si", 0.6667, 0.6667, 0.4286], ["Si", 0.8333, 0.0, 0.4286], ["Si", 0.6667, 0.1667, 0.4286], ["Si", 0.8333, 0.5, 0.4286], ["Si", 0.0, 0.8333, 0.4286], ["Si", 0.0, 0.3333, 0.4286], ["C", 1.0, 0.5, 0.4151], ["C", 0.1667, 0.8333, 0.4151], ["C", 0.0, 0.0, 0.4151], ["C", 0.1667, 0.3333, 0.4151], ["C", 0.3333, 0.6667, 0.4151], ["C", 0.3333, 0.1667, 0.4151], ["C", 0.5, 0.5, 0.4151], ["C", 0.6667, 0.8333, 0.4151], ["C", 0.5, 1.0, 0.4151], ["C", 0.6667, 0.3333, 0.4151], ["C", 0.8333, 0.6667, 0.4151], ["C", 0.8333, 0.1667, 0.4151], ["Si", 1.0, 0.5, 0.3742], ["Si", 0.1667, 0.8333, 0.3742], ["Si", 0.0, 0.0, 0.3742], ["Si", 0.1667, 0.3333, 0.3742], ["Si", 0.3333, 0.6667, 0.3742], ["Si", 0.3333, 0.1667, 0.3742], ["Si", 0.5, 0.5, 0.3742], ["Si", 0.6667, 0.8333, 0.3742], ["Si", 0.5, 1.0, 0.3742], ["Si", 0.6667, 0.3333, 0.3742], ["Si", 0.8333, 0.6667, 0.3742], ["Si", 0.8333, 0.1667, 0.3742], ["C", 0.1667, 0.6667, 0.3606], ["C", 0.3333, 0.0, 0.3606], ["C", 0.1667, 0.1667, 0.3606], ["C", 0.3333, 0.5, 0.3606], ["C", 0.5, 0.8333, 0.3606], ["C", 0.5, 0.3333, 0.3606], ["C", 0.6667, 0.6667, 0.3606], ["C", 0.8333, 0.0, 0.3606], ["C", 0.6667, 0.1667, 0.3606], ["C", 0.8333, 0.5, 0.3606], ["C", 0.0, 0.8333, 0.3606], ["C", 0.0, 0.3333, 0.3606], ["H", 0.1667, 0.6667, 0.3375], ["H", 0.3333, 0.0, 0.3375], ["H", 0.1667, 0.1667, 0.3375], ["H", 0.3333, 0.5, 0.3375], ["H", 0.5, 0.8333, 0.3375], ["H", 0.5, 0.3333, 0.3375], ["H", 0.6667, 0.6667, 0.3375], ["H", 0.8333, 0.0, 0.3375], ["H", 0.6667, 0.1667, 0.3375], ["H", 0.8333, 0.5, 0.3375], ["H", 0.0, 0.8333, 0.3375], ["H", 0.0, 0.3333, 0.3375], ["Si", 0.0042, 0.5011, 0.9983], ["Si", 0.1681, 0.8353, 0.002], ["Si", 0.0011, 0.9992, 0.0008], ["Si", 0.1715, 0.3396, 0.9968], ["Si", 0.3394, 0.6748, 0.9995], ["Si", 0.3385, 0.1689, 0.9989], ["Si", 0.514, 0.5083, 0.9981], ["Si", 0.6716, 0.839, 0.0023], ["Si", 0.505, 0.0018, 0.0017], ["Si", 0.6721, 0.3317, 0.0005], ["Si", 0.8381, 0.6695, 0.0033], ["Si", 0.8381, 0.1649, 0.9986], ["C", 0.1697, 0.6678, 0.0132], ["C", 0.3365, 0.0022, 0.0138], ["C", 0.17, 0.1701, 0.0115], ["C", 0.3415, 0.5053, 0.0108], ["C", 0.5025, 0.8352, 0.0149], ["C", 0.5049, 0.337, 0.0124], ["C", 0.672, 0.6704, 0.0144], ["C", 0.8392, 0.0032, 0.0147], ["C", 0.672, 0.1664, 0.0139], ["C", 0.838, 0.5015, 0.0133], ["C", 0.0031, 0.8354, 0.0154], ["C", 0.0036, 0.3349, 0.0122], ["Si", 0.1671, 0.6663, 0.0542], ["Si", 0.3339, 0.0006, 0.0546], ["Si", 0.1671, 0.1678, 0.0535], ["Si", 0.3349, 0.5008, 0.0533], ["Si", 0.4999, 0.8333, 0.055], ["Si", 0.5005, 0.3341, 0.0538], ["Si", 0.667, 0.6668, 0.055], ["Si", 0.8347, 0.0012, 0.0548], ["Si", 0.6679, 0.1665, 0.0545], ["Si", 0.8344, 0.4999, 0.0544], ["Si", 0.0003, 0.8338, 0.0555], ["Si", 0.0006, 0.3334, 0.0535], ["C", 0.1667, 0.5, 0.0678], ["C", 0.3333, 0.8333, 0.0678], ["C", 0.1667, 1.0, 0.0678], ["C", 0.3333, 0.3333, 0.0678], ["C", 0.5, 0.6667, 0.0678], ["C", 0.5, 0.1667, 0.0678], ["C", 0.6667, 0.5, 0.0678], ["C", 0.8333, 0.8333, 0.0678], ["C", 0.6667, 1.0, 0.0678], ["C", 0.8333, 0.3333, 0.0678], ["C", 0.0, 0.6667, 0.0678], ["C", 0.0, 0.1667, 0.0678], ["Si", 0.1667, 0.5, 0.1087], ["Si", 0.3333, 0.8333, 0.1087], ["Si", 0.1667, 1.0, 0.1087], ["Si", 0.3333, 0.3333, 0.1087], ["Si", 0.5, 0.6667, 0.1087], ["Si", 0.5, 0.1667, 0.1087], ["Si", 0.6667, 0.5, 0.1087], ["Si", 0.8333, 0.8333, 0.1087], ["Si", 0.6667, 1.0, 0.1087], ["Si", 0.8333, 0.3333, 0.1087], ["Si", 0.0, 0.6667, 0.1087], ["Si", 0.0, 0.1667, 0.1087], ["C", 0.1667, 0.6667, 0.1223], ["C", 0.3333, 0.0, 0.1223], ["C", 0.1667, 0.1667, 0.1223], ["C", 0.3333, 0.5, 0.1223], ["C", 0.5, 0.8333, 0.1223], ["C", 0.5, 0.3333, 0.1223], ["C", 0.6667, 0.6667, 0.1223], ["C", 0.8333, 0.0, 0.1223], ["C", 0.6667, 0.1667, 0.1223], ["C", 0.8333, 0.5, 0.1223], ["C", 0.0, 0.8333, 0.1223], ["C", 0.0, 0.3333, 0.1223], ["Si", 0.1667, 0.6667, 0.1631], ["Si", 0.3333, 0.0, 0.1631], ["Si", 0.1667, 0.1667, 0.1631], ["Si", 0.3333, 0.5, 0.1631], ["Si", 0.5, 0.8333, 0.1631], ["Si", 0.5, 0.3333, 0.1631], ["Si", 0.6667, 0.6667, 0.1631], ["Si", 0.8333, 0.0, 0.1631], ["Si", 0.6667, 0.1667, 0.1631], ["Si", 0.8333, 0.5, 0.1631], ["Si", 0.0, 0.8333, 0.1631], ["Si", 0.0, 0.3333, 0.1631], ["C", 1.0, 0.5, 0.1766], ["C", 0.1667, 0.8333, 0.1766], ["C", 0.0, 0.0, 0.1766], ["C", 0.1667, 0.3333, 0.1766], ["C", 0.3333, 0.6667, 0.1766], ["C", 0.3333, 0.1667, 0.1766], ["C", 0.5, 0.5, 0.1766], ["C", 0.6667, 0.8333, 0.1766], ["C", 0.5, 1.0, 0.1766], ["C", 0.6667, 0.3333, 0.1766], ["C", 0.8333, 0.6667, 0.1766], ["C", 0.8333, 0.1667, 0.1766], ["Si", 1.0, 0.5, 0.2175], ["Si", 0.1667, 0.8333, 0.2175], ["Si", 0.0, 0.0, 0.2175], ["Si", 0.1667, 0.3333, 0.2175], ["Si", 0.3333, 0.6667, 0.2175], ["Si", 0.3333, 0.1667, 0.2175], ["Si", 0.5, 0.5, 0.2175], ["Si", 0.6667, 0.8333, 0.2175], ["Si", 0.5, 1.0, 0.2175], ["Si", 0.6667, 0.3333, 0.2175], ["Si", 0.8333, 0.6667, 0.2175], ["Si", 0.8333, 0.1667, 0.2175], ["C", 0.1667, 0.6667, 0.2311], ["C", 0.3333, 0.0, 0.2311], ["C", 0.1667, 0.1667, 0.2311], ["C", 0.3333, 0.5, 0.2311], ["C", 0.5, 0.8333, 0.2311], ["C", 0.5, 0.3333, 0.2311], ["C", 0.6667, 0.6667, 0.2311], ["C", 0.8333, 0.0, 0.2311], ["C", 0.6667, 0.1667, 0.2311], ["C", 0.8333, 0.5, 0.2311], ["C", 0.0, 0.8333, 0.2311], ["C", 0.0, 0.3333, 0.2311], ["H", 0.1667, 0.6667, 0.2542], ["H", 0.3333, 0.0, 0.2542], ["H", 0.1667, 0.1667, 0.2542], ["H", 0.3333, 0.5, 0.2542], ["H", 0.5, 0.8333, 0.2542], ["H", 0.5, 0.3333, 0.2542], ["H", 0.6667, 0.6667, 0.2542], ["H", 0.8333, 0.0, 0.2542], ["H", 0.6667, 0.1667, 0.2542], ["H", 0.8333, 0.5, 0.2542], ["H", 0.0, 0.8333, 0.2542], ["H", 0.0, 0.3333, 0.2542], ["O", 0.1956, 0.8346, 0.6271], ["Si", 0.7413, 0.7745, 0.649], ["O", 0.7537, 0.1358, 0.9108], ["O", 0.0141, 0.8193, 0.9176], ["O", 0.8936, 0.3216, 0.7277], ["O", 0.3828, 0.6884, 0.8478], ["O", 0.193, 0.0316, 0.7999], ["O", 0.6552, 0.3193, 0.6245], ["O", 0.082, 0.4401, 0.7706], ["O", 0.6909, 0.0504, 0.7936], ["O", 0.7609, 0.9369, 0.88], ["O", 0.3383, 0.8974, 0.923], ["O", 0.5684, 0.3287, 0.777], ["Hf", 0.1288, 0.4696, 0.9318], ["O", 0.947, 0.0857, 0.8023], ["Si", 0.7845, 0.969, 0.7924], ["O", 0.789, 0.9172, 0.7597], ["O", 0.6901, 0.8543, 0.6252], ["Si", 0.2725, 0.9336, 0.8023], ["O", 0.1231, 0.6522, 0.6699], ["O", 0.1775, 0.361, 0.9619], ["Si", 0.4315, 0.8524, 0.9443], ["O", 0.9492, 0.4223, 0.9072], ["O", 0.5145, 0.0316, 0.6261], ["Si", 0.163, 0.1606, 0.6398], ["Si", 0.1041, 0.754, 0.85], ["Si", 0.9753, 0.0242, 0.689], ["O", 0.574, 0.0093, 0.8643], ["O", 0.8713, 0.8874, 0.6691], ["O", 0.7205, 0.659, 0.8688], ["O", 0.4246, 0.0361, 0.8182], ["Hf", 0.6486, 0.6424, 0.8301], ["Hf", 0.187, 0.968, 0.7459], ["O", 0.9805, 0.8202, 0.7609], ["Hf", 0.0223, 0.4009, 0.8651], ["O", 0.8304, 0.4768, 0.6787], ["O", 0.3903, 0.6412, 0.722], ["Si", 0.7287, 0.4313, 0.7909], ["O", 0.026, 0.5795, 0.8557], ["Hf", 0.2621, 0.7287, 0.7098], ["O", 0.3452, 0.163, 0.9641], ["Si", 0.3309, 0.5518, 0.8252], ["O", 0.8379, 0.1455, 0.9637], ["Hf", 0.88, 0.8318, 0.8857], ["O", 0.0951, 0.1425, 0.8591], ["O", 0.0159, 0.378, 0.6756], ["O", 0.3423, 0.7012, 0.9636], ["Si", 0.7013, 0.6145, 0.9418], ["O", 0.7425, 0.5771, 0.8037], ["Si", 0.9752, 0.461, 0.7498], ["O", 0.0033, 0.8249, 0.8551], ["Si", 0.7348, 0.0719, 0.8782], ["O", 0.5984, 0.6815, 0.6669], ["O", 0.8507, 0.6861, 0.9659], ["Si", 0.2623, 0.7571, 0.6481], ["O", 0.1445, 0.8361, 0.9668], ["O", 0.1197, 0.3288, 0.8979], ["O", 0.7095, 0.8351, 0.8147], ["O", 0.2931, 0.8969, 0.7696], ["Hf", 0.7748, 0.9776, 0.934], ["O", 0.4655, 0.4469, 0.7402], ["O", 0.1652, 0.7807, 0.8175], ["O", 0.1342, 0.1246, 0.6733], ["Si", 0.6617, 0.3626, 0.69], ["Hf", 0.3914, 0.7986, 0.8821], ["O", 0.1523, 0.3435, 0.721], ["Hf", 0.1419, 0.1736, 0.8155], ["O", 0.1703, 0.3096, 0.6272], ["O", 0.0762, 0.5967, 0.7284], ["O", 0.7943, 0.1737, 0.6278], ["O", 0.5459, 0.8571, 0.9206], ["Si", 0.113, 0.172, 0.8933], ["O", 0.2528, 0.165, 0.9041], ["Si", 0.4978, 0.3123, 0.7453], ["O", 0.5592, 0.5352, 0.9629], ["Si", 0.6496, 0.1784, 0.6406], ["O", 0.7283, 0.5097, 0.922], ["O", 0.2639, 0.622, 0.9061], ["O", 0.3794, 0.8279, 0.6725], ["O", 0.3096, 0.168, 0.6264], ["O", 0.6705, 0.8478, 0.968], ["Hf", 0.6294, 0.1266, 0.8245], ["O", 0.9869, 0.9659, 0.965], ["O", 0.7403, 0.7145, 0.7236], ["O", 0.6254, 0.3214, 0.7237], ["Hf", 0.365, 0.1004, 0.9254], ["O", 0.5657, 0.4368, 0.6833], ["Hf", 0.5488, 0.5937, 0.7066], ["O", 0.0218, 0.0266, 0.6241], ["O", 0.246, 0.8437, 0.8702], ["O", 0.4429, 0.4929, 0.8319], ["O", 0.6841, 0.3219, 0.9662], ["O", 0.7446, 0.7624, 0.9245], ["Si", 0.975, 0.4936, 0.6641], ["O", 0.8532, 0.4765, 0.767], ["O", 0.5538, 0.2176, 0.9097], ["O", 0.5024, 0.9921, 0.9662], ["Si", 0.998, 0.2933, 0.7066], ["O", 0.7342, 0.3346, 0.8173], ["O", 0.9728, 0.0488, 0.9115], ["Si", 0.0068, 0.8331, 0.9512], ["O", 0.2387, 0.8954, 0.713], ["O", 0.8058, 0.6886, 0.6284], ["Hf", 0.7479, 0.3337, 0.9264], ["O", 0.1674, 0.4191, 0.8353], ["O", 0.0101, 0.5036, 0.9631], ["Hf", 0.2692, 0.4572, 0.7581], ["O", 0.9072, 0.1248, 0.6956], ["O", 0.8331, 0.209, 0.8564], ["O", 0.3094, 0.6653, 0.6264], ["O", 0.3451, 0.1691, 0.7413], ["O", 0.9773, 0.4973, 0.6283], ["O", 0.247, 0.3067, 0.7848], ["Si", 0.8669, 0.8415, 0.7427], ["O", 0.9972, 0.964, 0.7196], ["O", 0.6327, 0.2093, 0.6736], ["O", 0.3525, 0.6012, 0.792]]}, "structure_after_r2scan": {"lattice_angstrom": [[9.228, 5.328, 0.0], [-9.228, 5.328, 0.0], [0.0, 0.0, 46.314]], "sites_fractional": [["Si", 0.993, 0.4989, 0.5936], ["Si", 0.1679, 0.8326, 0.5924], ["Si", 0.9989, 0.0028, 0.5898], ["Si", 0.1621, 0.3278, 0.5925], ["Si", 0.3268, 0.6673, 0.5917], ["Si", 0.326, 0.1642, 0.5915], ["Si", 0.4975, 0.5014, 0.5849], ["Si", 0.6662, 0.8384, 0.5912], ["Si", 0.4991, 0.0045, 0.5911], ["Si", 0.6645, 0.3331, 0.5904], ["Si", 0.8275, 0.6694, 0.5937], ["Si", 0.825, 0.167, 0.5929], ["C", 0.1604, 0.6639, 0.578], ["C", 0.331, 0.001, 0.5782], ["C", 0.1653, 0.168, 0.5762], ["C", 0.3287, 0.4995, 0.5793], ["C", 0.4965, 0.8342, 0.5789], ["C", 0.4958, 0.3329, 0.5784], ["C", 0.6637, 0.6688, 0.5777], ["C", 0.8315, 0.0037, 0.5778], ["C", 0.6641, 0.168, 0.5763], ["C", 0.8297, 0.5034, 0.5791], ["C", 0.9981, 0.8323, 0.5794], ["C", 0.9969, 0.3332, 0.5801], ["Si", 0.1649, 0.6662, 0.5376], ["Si", 0.3325, 0.9999, 0.5375], ["Si", 0.1661, 0.1666, 0.5367], ["Si", 0.3319, 0.4997, 0.5369], ["Si", 0.4994, 0.8341, 0.5377], ["Si", 0.4992, 0.3325, 0.5367], ["Si", 0.6668, 0.6673, 0.5366], ["Si", 0.833, 0.0017, 0.5374], ["Si", 0.6668, 0.1667, 0.5368], ["Si", 0.8336, 0.5012, 0.538], ["Si", 0.0, 0.8323, 0.538], ["Si", 0.999, 0.3326, 0.5383], ["C", 0.1667, 0.5, 0.5239], ["C", 0.3333, 0.8333, 0.5239], ["C", 0.1667, 1.0, 0.5239], ["C", 0.3333, 0.3333, 0.5239], ["C", 0.5, 0.6667, 0.5239], ["C", 0.5, 0.1667, 0.5239], ["C", 0.6667, 0.5, 0.5239], ["C", 0.8333, 0.8333, 0.5239], ["C", 0.6667, 1.0, 0.5239], ["C", 0.8333, 0.3333, 0.5239], ["C", 0.0, 0.6667, 0.5239], ["C", 0.0, 0.1667, 0.5239], ["Si", 0.1667, 0.5, 0.483], ["Si", 0.3333, 0.8333, 0.483], ["Si", 0.1667, 1.0, 0.483], ["Si", 0.3333, 0.3333, 0.483], ["Si", 0.5, 0.6667, 0.483], ["Si", 0.5, 0.1667, 0.483], ["Si", 0.6667, 0.5, 0.483], ["Si", 0.8333, 0.8333, 0.483], ["Si", 0.6667, 1.0, 0.483], ["Si", 0.8333, 0.3333, 0.483], ["Si", 0.0, 0.6667, 0.483], ["Si", 0.0, 0.1667, 0.483], ["C", 0.1667, 0.6667, 0.4694], ["C", 0.3333, 0.0, 0.4694], ["C", 0.1667, 0.1667, 0.4694], ["C", 0.3333, 0.5, 0.4694], ["C", 0.5, 0.8333, 0.4694], ["C", 0.5, 0.3333, 0.4694], ["C", 0.6667, 0.6667, 0.4694], ["C", 0.8333, 0.0, 0.4694], ["C", 0.6667, 0.1667, 0.4694], ["C", 0.8333, 0.5, 0.4694], ["C", 0.0, 0.8333, 0.4694], ["C", 0.0, 0.3333, 0.4694], ["Si", 0.1667, 0.6667, 0.4286], ["Si", 0.3333, 0.0, 0.4286], ["Si", 0.1667, 0.1667, 0.4286], ["Si", 0.3333, 0.5, 0.4286], ["Si", 0.5, 0.8333, 0.4286], ["Si", 0.5, 0.3333, 0.4286], ["Si", 0.6667, 0.6667, 0.4286], ["Si", 0.8333, 0.0, 0.4286], ["Si", 0.6667, 0.1667, 0.4286], ["Si", 0.8333, 0.5, 0.4286], ["Si", 0.0, 0.8333, 0.4286], ["Si", 0.0, 0.3333, 0.4286], ["C", 1.0, 0.5, 0.4151], ["C", 0.1667, 0.8333, 0.4151], ["C", 0.0, 0.0, 0.4151], ["C", 0.1667, 0.3333, 0.4151], ["C", 0.3333, 0.6667, 0.4151], ["C", 0.3333, 0.1667, 0.4151], ["C", 0.5, 0.5, 0.4151], ["C", 0.6667, 0.8333, 0.4151], ["C", 0.5, 1.0, 0.4151], ["C", 0.6667, 0.3333, 0.4151], ["C", 0.8333, 0.6667, 0.4151], ["C", 0.8333, 0.1667, 0.4151], ["Si", 1.0, 0.5, 0.3742], ["Si", 0.1667, 0.8333, 0.3742], ["Si", 0.0, 0.0, 0.3742], ["Si", 0.1667, 0.3333, 0.3742], ["Si", 0.3333, 0.6667, 0.3742], ["Si", 0.3333, 0.1667, 0.3742], ["Si", 0.5, 0.5, 0.3742], ["Si", 0.6667, 0.8333, 0.3742], ["Si", 0.5, 1.0, 0.3742], ["Si", 0.6667, 0.3333, 0.3742], ["Si", 0.8333, 0.6667, 0.3742], ["Si", 0.8333, 0.1667, 0.3742], ["C", 0.1667, 0.6667, 0.3606], ["C", 0.3333, 0.0, 0.3606], ["C", 0.1667, 0.1667, 0.3606], ["C", 0.3333, 0.5, 0.3606], ["C", 0.5, 0.8333, 0.3606], ["C", 0.5, 0.3333, 0.3606], ["C", 0.6667, 0.6667, 0.3606], ["C", 0.8333, 0.0, 0.3606], ["C", 0.6667, 0.1667, 0.3606], ["C", 0.8333, 0.5, 0.3606], ["C", 0.0, 0.8333, 0.3606], ["C", 0.0, 0.3333, 0.3606], ["H", 0.1667, 0.6667, 0.3375], ["H", 0.3333, 0.0, 0.3375], ["H", 0.1667, 0.1667, 0.3375], ["H", 0.3333, 0.5, 0.3375], ["H", 0.5, 0.8333, 0.3375], ["H", 0.5, 0.3333, 0.3375], ["H", 0.6667, 0.6667, 0.3375], ["H", 0.8333, 0.0, 0.3375], ["H", 0.6667, 0.1667, 0.3375], ["H", 0.8333, 0.5, 0.3375], ["H", 0.0, 0.8333, 0.3375], ["H", 0.0, 0.3333, 0.3375], ["Si", 0.0026, 0.4971, 0.9984], ["Si", 0.1666, 0.8323, 0.0021], ["Si", 0.9994, 0.9952, 0.0012], ["Si", 0.1695, 0.3345, 0.9975], ["Si", 0.3376, 0.6714, 0.0001], ["Si", 0.3367, 0.1653, 0.9991], ["Si", 0.5124, 0.5046, 0.9983], ["Si", 0.6692, 0.8352, 0.0027], ["Si", 0.5025, 0.9979, 0.0013], ["Si", 0.6699, 0.3283, 0.0006], ["Si", 0.8366, 0.6659, 0.0034], ["Si", 0.836, 0.1616, 0.9986], ["C", 0.1676, 0.6649, 0.0133], ["C", 0.3352, 0.9992, 0.0138], ["C", 0.1686, 0.1663, 0.0118], ["C", 0.34, 0.502, 0.011], ["C", 0.5011, 0.8328, 0.0152], ["C", 0.5032, 0.3338, 0.0125], ["C", 0.6708, 0.6675, 0.0146], ["C", 0.8376, 0.0002, 0.0147], ["C", 0.6697, 0.1631, 0.0138], ["C", 0.8362, 0.4982, 0.0134], ["C", 0.0016, 0.8319, 0.0157], ["C", 0.002, 0.3314, 0.0125], ["Si", 0.1665, 0.6658, 0.0542], ["Si", 0.3337, 1.0, 0.0544], ["Si", 0.1667, 0.1669, 0.0535], ["Si", 0.3348, 0.5003, 0.0532], ["Si", 0.4997, 0.8332, 0.055], ["Si", 0.5002, 0.3335, 0.0537], ["Si", 0.6668, 0.6663, 0.0549], ["Si", 0.8345, 0.0008, 0.0547], ["Si", 0.6674, 0.1657, 0.0543], ["Si", 0.8341, 0.4993, 0.0543], ["Si", 0.0, 0.8332, 0.0555], ["Si", 0.0001, 0.3327, 0.0535], ["C", 0.1667, 0.5, 0.0678], ["C", 0.3333, 0.8333, 0.0678], ["C", 0.1667, 1.0, 0.0678], ["C", 0.3333, 0.3333, 0.0678], ["C", 0.5, 0.6667, 0.0678], ["C", 0.5, 0.1667, 0.0678], ["C", 0.6667, 0.5, 0.0678], ["C", 0.8333, 0.8333, 0.0678], ["C", 0.6667, 1.0, 0.0678], ["C", 0.8333, 0.3333, 0.0678], ["C", 0.0, 0.6667, 0.0678], ["C", 0.0, 0.1667, 0.0678], ["Si", 0.1667, 0.5, 0.1087], ["Si", 0.3333, 0.8333, 0.1087], ["Si", 0.1667, 1.0, 0.1087], ["Si", 0.3333, 0.3333, 0.1087], ["Si", 0.5, 0.6667, 0.1087], ["Si", 0.5, 0.1667, 0.1087], ["Si", 0.6667, 0.5, 0.1087], ["Si", 0.8333, 0.8333, 0.1087], ["Si", 0.6667, 1.0, 0.1087], ["Si", 0.8333, 0.3333, 0.1087], ["Si", 0.0, 0.6667, 0.1087], ["Si", 0.0, 0.1667, 0.1087], ["C", 0.1667, 0.6667, 0.1223], ["C", 0.3333, 0.0, 0.1223], ["C", 0.1667, 0.1667, 0.1223], ["C", 0.3333, 0.5, 0.1223], ["C", 0.5, 0.8333, 0.1223], ["C", 0.5, 0.3333, 0.1223], ["C", 0.6667, 0.6667, 0.1223], ["C", 0.8333, 0.0, 0.1223], ["C", 0.6667, 0.1667, 0.1223], ["C", 0.8333, 0.5, 0.1223], ["C", 0.0, 0.8333, 0.1223], ["C", 0.0, 0.3333, 0.1223], ["Si", 0.1667, 0.6667, 0.1631], ["Si", 0.3333, 0.0, 0.1631], ["Si", 0.1667, 0.1667, 0.1631], ["Si", 0.3333, 0.5, 0.1631], ["Si", 0.5, 0.8333, 0.1631], ["Si", 0.5, 0.3333, 0.1631], ["Si", 0.6667, 0.6667, 0.1631], ["Si", 0.8333, 0.0, 0.1631], ["Si", 0.6667, 0.1667, 0.1631], ["Si", 0.8333, 0.5, 0.1631], ["Si", 0.0, 0.8333, 0.1631], ["Si", 0.0, 0.3333, 0.1631], ["C", 1.0, 0.5, 0.1766], ["C", 0.1667, 0.8333, 0.1766], ["C", 0.0, 0.0, 0.1766], ["C", 0.1667, 0.3333, 0.1766], ["C", 0.3333, 0.6667, 0.1766], ["C", 0.3333, 0.1667, 0.1766], ["C", 0.5, 0.5, 0.1766], ["C", 0.6667, 0.8333, 0.1766], ["C", 0.5, 1.0, 0.1766], ["C", 0.6667, 0.3333, 0.1766], ["C", 0.8333, 0.6667, 0.1766], ["C", 0.8333, 0.1667, 0.1766], ["Si", 1.0, 0.5, 0.2175], ["Si", 0.1667, 0.8333, 0.2175], ["Si", 0.0, 0.0, 0.2175], ["Si", 0.1667, 0.3333, 0.2175], ["Si", 0.3333, 0.6667, 0.2175], ["Si", 0.3333, 0.1667, 0.2175], ["Si", 0.5, 0.5, 0.2175], ["Si", 0.6667, 0.8333, 0.2175], ["Si", 0.5, 1.0, 0.2175], ["Si", 0.6667, 0.3333, 0.2175], ["Si", 0.8333, 0.6667, 0.2175], ["Si", 0.8333, 0.1667, 0.2175], ["C", 0.1667, 0.6667, 0.2311], ["C", 0.3333, 0.0, 0.2311], ["C", 0.1667, 0.1667, 0.2311], ["C", 0.3333, 0.5, 0.2311], ["C", 0.5, 0.8333, 0.2311], ["C", 0.5, 0.3333, 0.2311], ["C", 0.6667, 0.6667, 0.2311], ["C", 0.8333, 0.0, 0.2311], ["C", 0.6667, 0.1667, 0.2311], ["C", 0.8333, 0.5, 0.2311], ["C", 0.0, 0.8333, 0.2311], ["C", 0.0, 0.3333, 0.2311], ["H", 0.1667, 0.6667, 0.2542], ["H", 0.3333, 0.0, 0.2542], ["H", 0.1667, 0.1667, 0.2542], ["H", 0.3333, 0.5, 0.2542], ["H", 0.5, 0.8333, 0.2542], ["H", 0.5, 0.3333, 0.2542], ["H", 0.6667, 0.6667, 0.2542], ["H", 0.8333, 0.0, 0.2542], ["H", 0.6667, 0.1667, 0.2542], ["H", 0.8333, 0.5, 0.2542], ["H", 0.0, 0.8333, 0.2542], ["H", 0.0, 0.3333, 0.2542], ["O", 0.1929, 0.8292, 0.6272], ["Si", 0.7369, 0.7642, 0.649], ["O", 0.7334, 0.1172, 0.9112], ["O", 0.0111, 0.8136, 0.9177], ["O", 0.8894, 0.3131, 0.7272], ["O", 0.3584, 0.6369, 0.8503], ["O", 0.169, 0.0063, 0.8055], ["O", 0.6518, 0.3119, 0.6249], ["O", 0.0794, 0.4346, 0.7698], ["O", 0.6284, 0.945, 0.7979], ["O", 0.7538, 0.9249, 0.8815], ["O", 0.3329, 0.8846, 0.9224], ["O", 0.5705, 0.3359, 0.7773], ["Hf", 0.1155, 0.4457, 0.9322], ["O", 0.9034, 0.0422, 0.8074], ["Si", 0.7579, 0.9094, 0.7933], ["O", 0.7869, 0.9003, 0.7592], ["O", 0.687, 0.8462, 0.6254], ["Si", 0.256, 0.9169, 0.805], ["O", 0.1209, 0.6431, 0.6697], ["O", 0.1724, 0.3476, 0.9626], ["Si", 0.4251, 0.8414, 0.9442], ["O", 0.9386, 0.3976, 0.9063], ["O", 0.5124, 0.0255, 0.6262], ["Si", 0.1607, 0.1566, 0.6401], ["Si", 0.0854, 0.7134, 0.8498], ["Si", 0.9704, 0.0142, 0.6888], ["O", 0.5508, 0.9728, 0.865], ["O", 0.8681, 0.8778, 0.6688], ["O", 0.7008, 0.6484, 0.8718], ["O", 0.4097, 0.0208, 0.8206], ["Hf", 0.6431, 0.5864, 0.833], ["Hf", 0.1862, 0.9566, 0.7462], ["O", 0.9786, 0.8059, 0.7602], ["Hf", 0.0021, 0.3615, 0.865], ["O", 0.8263, 0.4681, 0.6786], ["O", 0.3908, 0.6322, 0.7203], ["Si", 0.7328, 0.3968, 0.7905], ["O", 0.013, 0.5376, 0.8529], ["Hf", 0.2637, 0.7177, 0.709], ["O", 0.3415, 0.1569, 0.9643], ["Si", 0.3202, 0.5043, 0.8276], ["O", 0.8338, 0.1418, 0.9635], ["Hf", 0.8751, 0.8214, 0.8854], ["O", 0.0586, 0.0888, 0.8618], ["O", 0.0087, 0.3665, 0.675], ["O", 0.3399, 0.6968, 0.9647], ["Si", 0.7, 0.6057, 0.9418], ["O", 0.7527, 0.505, 0.8165], ["Si", 0.9738, 0.4557, 0.7486], ["O", 0.9776, 0.7745, 0.8558], ["Si", 0.7114, 0.0476, 0.8792], ["O", 0.5942, 0.6687, 0.6666], ["O", 0.8499, 0.6795, 0.966], ["Si", 0.2591, 0.7506, 0.648], ["O", 0.1426, 0.8335, 0.9668], ["O", 0.1118, 0.307, 0.8971], ["O", 0.7098, 0.7598, 0.8099], ["O", 0.2847, 0.8906, 0.7721], ["Hf", 0.7658, 0.9653, 0.9345], ["O", 0.4562, 0.4326, 0.7398], ["O", 0.1565, 0.7572, 0.8182], ["O", 0.1302, 0.1173, 0.6734], ["Si", 0.6574, 0.3519, 0.6901], ["Hf", 0.3767, 0.7641, 0.8828], ["O", 0.1442, 0.3273, 0.7201], ["Hf", 0.1052, 0.1421, 0.8174], ["O", 0.1699, 0.3065, 0.6275], ["O", 0.0745, 0.5882, 0.7268], ["O", 0.7924, 0.1679, 0.6278], ["O", 0.5371, 0.8383, 0.921], ["Si", 0.0998, 0.1474, 0.8946], ["O", 0.2434, 0.1462, 0.9043], ["Si", 0.497, 0.3044, 0.7457], ["O", 0.5595, 0.5284, 0.9633], ["Si", 0.6477, 0.1712, 0.6407], ["O", 0.7297, 0.5019, 0.9222], ["O", 0.2614, 0.6005, 0.9099], ["O", 0.3778, 0.8224, 0.672], ["O", 0.3062, 0.1622, 0.6267], ["O", 0.6645, 0.8412, 0.9685], ["Hf", 0.61, 0.0762, 0.823], ["O", 0.983, 0.9587, 0.9658], ["O", 0.737, 0.6976, 0.7229], ["O", 0.6231, 0.312, 0.724], ["Hf", 0.3573, 0.0858, 0.9263], ["O", 0.5567, 0.4198, 0.6829], ["Hf", 0.5429, 0.5801, 0.7064], ["O", 0.019, 0.0243, 0.6242], ["O", 0.221, 0.7939, 0.8718], ["O", 0.4322, 0.4463, 0.8349], ["O", 0.6803, 0.3164, 0.9663], ["O", 0.7432, 0.7544, 0.9251], ["Si", 0.9714, 0.4857, 0.6641], ["O", 0.8537, 0.4761, 0.7658], ["O", 0.5446, 0.2091, 0.9105], ["O", 0.4964, 0.9845, 0.9657], ["Si", 0.9908, 0.2814, 0.706], ["O", 0.7355, 0.2599, 0.8045], ["O", 0.9639, 0.0359, 0.9145], ["Si", 0.0035, 0.8283, 0.9512], ["O", 0.2459, 0.8871, 0.7142], ["O", 0.8023, 0.6799, 0.6282], ["Hf", 0.7394, 0.3205, 0.9266], ["O", 0.1526, 0.3644, 0.8359], ["O", 0.007, 0.4944, 0.9632], ["Hf", 0.2536, 0.4227, 0.7592], ["O", 0.8993, 0.1122, 0.6953], ["O", 0.8046, 0.1817, 0.8563], ["O", 0.3063, 0.6588, 0.6263], ["O", 0.3464, 0.158, 0.7434], ["O", 0.9739, 0.4922, 0.6283], ["O", 0.1976, 0.2541, 0.7825], ["Si", 0.8644, 0.8256, 0.7417], ["O", 0.9929, 0.9516, 0.719], ["O", 0.6316, 0.1995, 0.6739], ["O", 0.343, 0.5521, 0.7944]]}, "definitions": "The barrier for holes is the channel's valence edge less the insulator's, and that for electrons is the insulator's conduction edge less the channel's. By our own rule, the glass's valence edge passes over one filled level for every 20 anions, which in oxides usually puts it 0.2 to 0.7 eV under the highest, and with nitrogen can put it further. Its conduction edge passes over up to as many empty levels that are spread over fewer than ten atoms.", "run_times": ["r²SCAN and HSE06 on the channel's crystal (8 atoms): 8 s on 16 vCPUs (Intel Xeon).", "melt, quench and vibrations of the glass with PET-MAD, 6 runs (105 atoms): 2,410 to 2,754 s each on 4 vCPUs (AMD EPYC).", "r²SCAN relaxation of the glass in the DFT code, 6 runs (105 atoms): 123 to 707 s each on 16 vCPUs (AMD EPYC, Intel Xeon).", "levels of the glass in the DFT code, once with HSE06 and twice with dielectric-dependent PBE0, 6 runs (105 atoms): 325 to 522 s each on 16 vCPUs (AMD EPYC).", "melt and quench of the insulator on the channel with PET-MAD, 10 runs (285 atoms): 1,143 to 1,670 s each on 16 vCPUs (AMD EPYC).", "r²SCAN relaxation of the stack in the DFT code, 10 runs (381 atoms): 181 to 527 s each on 16 vCPUs (AMD EPYC, Intel Xeon)."]}